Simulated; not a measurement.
{"fragment": "Ir(CH2CHCH2)3", "formula": "IrC9H15", "covered_by": "CO*, 14 in the cell, or 7.7 a nm²", "face": "Ir(211)", "about": "Part of a network of reactions for the thermal atomic layer deposition of Ir on itself. The slab was cut from the crystal at rev-vdW-DF2's lattice (a = 3.859 Å), and is 8.5 Å thick, with its lowest 50% of atoms held. It has (111) terraces three atoms wide, between (100) steps. In rev-vdW-DF2's tests of this slab with Cl, CO and an adatom, a finer k-mesh than the energies' moved an energy of adsorption by up to 0.008 eV (0.4%), a wider cell (where the site was the same) by 0.009 eV (0.5%), and more held layers by 0.02 eV (1.2%), where the percentages are of those energies' mean size.", "method": "Plane-wave PAW DFT in our DFT code. rev-vdW-DF2 made the structures and vibrations, from starts that learned potentials proposed, and r²SCAN+rVV10, optB88-vdW and RPBE are single points on those structures. optB88-vdW is close kin to rev-vdW-DF2, so their agreement shows little. RPBE has no dispersion, so it binds large fragments too weakly, to the slab and to each other. A star marks what is adsorbed. Energies are electronic, with no zero-point energy unless they say so. PET-MAD ran with D3 dispersion. The slab is Ir120, with its lowest 60 atoms held, in a cell of 1.82 nm² by 30 Å, with a dipole correction. Its k-mesh is 2×2 shifted for structures and 2×2 shifted for energies, which are extrapolated from a Gaussian smearing of 0.2 eV. Each energy had a search for lower electronic states. rev-vdW-DF2's also tested for a magnet, and the other methods have spin only where it found one. In a bond or a structure the slab's atoms are marked (s) and the layer's (l), and z is from the slab's highest atom under the layer alone. Atoms count as bonded within 1.22 times the sum of their covalent radii plus 0.1 Å, and hollows of different stacking aren't told apart. Wavenumbers are with the slab held still, so by the reduced mass the stretch of a bond to one of its atoms is too low, by up to about half where that atom is much the lighter. The layer is held still too, so the stretch of a heavy atom's bond to one of its light atoms can be several times too low. The layer's copies are spectators, and whatever the equation names is added to them. Every structure has that same count, which stay whole on the slab but are arranged anew, and its energy is taken against the layer alone, as its own search arranged it, which needn't be the lowest way. What is added can squeeze the spectators into the rest of a small cell, which can cost more than on a wide face at this coverage. Only a metal atom that is added, bare or in a complex, may bond to spectators, and not if one of its ligands is their like. Any other bond to one counts as another species, and so as another step. Whether such a layer would form, or last at a process's temperature, isn't tested here.", "the_layer_alone_in_rev-vdW-DF2": {"copies_by_their_bonds": {"C to 1 Ir": 14}}, "known_errors": ["Against 9 binding energies of H, O and small molecules on Ru, Rh and Ir, derived from measurements, the mean absolute error was 0.33 eV (29% of the mean size) in rev-vdW-DF2, 0.49 (43%) in r²SCAN+rVV10, 0.33 (29%) in optB88-vdW and 0.29 (25%) in RPBE. In rev-vdW-DF2, all of them were too strong. RPBE's error is mostly that of NH₃ and two alkanes, which it binds too weakly or not at all. In rev-vdW-DF2, 7 differences between them of over 0.2 eV (0.61 on average) were 25% off, and 100% had the right sign. So rev-vdW-DF2 missed our pass mark (0.2 eV and 25%, with differences under 50% off and 85% right in sign). Trends between faces are barely tested. No measured case had a halogen, a precursor or a large ligand, or was on Mo or a compound.", "In all 26 whole reactions that were checked against tabulated enthalpies (of metal halides, carbonyls and RuO₄), all four methods put the way from the gaseous precursor to the film too far uphill, by a mean 1.6 to 1.9 eV a molecule (47% to 57% of the mean size). Their spread doesn't show this error, and how it's shared among the steps is unknown.", "That check is of clean faces. Among spectators only two values were checked, water's binding among O on Ru and CO's barrier to burning among O on Rh (with 0.44 of a layer, against the measured 0.5), and the mean absolute error was 0.18 eV (20% of the mean size) in rev-vdW-DF2, 0.33 (37%) in r²SCAN+rVV10, 0.18 (21%) in optB88-vdW and 0.27 (30%) in RPBE. These are too few for a pass.", "A lower arrangement may exist. A fragment that is no step's reactant has seldom had such a start.", "Of 161 random states and tops on covered faces, a search twice as long from another seed found one lower by over 0.1 eV for 29 (18%), by 1.12 eV at most, and only a higher one for 25. It found one for 1 of the 2 that had none.", "In 14 random cases with no spin in the narrower cells, VASP's r²SCAN+rVV10 gave the saddles' heights over their two ends within 0.008 eV of this program's on average (1.0% of their mean size), and 0.04 eV at worst."], "search": "The learned potential PET-MAD relaxed 56 starts, and then 32 changes to the lowest. The starts brought the free molecule down onto the layer or into a hole in it, or took its poses from the clean face, so a lower form may lie behind a barrier. One more had DFT's state on the clean face, held while the spectators settled. Another learned potential relaxed the lowest again. DFT relaxed 5 of the proposed structures. The given state is from one that was taken from the path of a step.", "reaction": "Ir(CH2CHCH2)3(g) → Ir(CH2CHCH2)3*", "its_energy_eV": {"covered": {"rev-vdW-DF2": -2.5, "r²SCAN+rVV10": -3.11, "optB88-vdW": -2.59, "RPBE": 1.54, "range": "4.65 eV, 191% of their mean size (0.61 eV without RPBE)", "signs": "differ, but only by RPBE's"}, "clean": {"rev-vdW-DF2": -5.52, "r²SCAN+rVV10": -6.32, "optB88-vdW": -5.32, "RPBE": -2.86}}, "rise_from_the_clean_face_eV": {"rev-vdW-DF2": 3.02, "r²SCAN+rVV10": 3.21, "optB88-vdW": 2.73, "RPBE": 4.39, "range": "1.66 eV, 50% of their mean size (0.48 eV without RPBE)", "signs": "agree"}, "in_rev-vdW-DF2": {"bonded": "Ir to 3 Ir; C to 1 Ir (×4)", "bonded_on_the_clean_face": "Ir to 5 Ir; C to 1 Ir (×4); C to 2 Ir; H to 1 Ir", "bonds_to_the_slab_Å": {"Ir1–Ir(s)": [2.65, 2.69, 2.75], "C2–Ir(s)": [2.09], "C5–Ir(s)": [2.2], "C18–Ir(s)": [2.1], "C21–Ir(s)": [2.16]}, "own_bonds_Å": {"C2–C5": 1.48, "Ir1–C7": 2.15, "C5–C7": 1.48, "Ir1–C10": 2.23, "Ir1–C13": 2.17, "C10–C13": 1.41, "Ir1–C15": 2.28, "C13–C15": 1.41, "C18–C21": 1.48, "Ir1–C23": 2.12, "C21–C23": 1.48}, "bader_charge_e": 0.26, "bader_charges_e": {"Ir1": 0.39, "C2": -0.13, "C5": -0.09, "C7": -0.09, "C10": -0.08, "C13": -0.05, "C15": -0.1, "C18": -0.13, "C21": -0.08, "C23": -0.05}, "work_function_eV": {"the_layer_alone": 6.36, "with_it": 5.55}, "wavenumbers_cm-1": "66 80 104 118 130 135 146 156 192 201 229 238 280 346 366 385 393 416 431 492 501 543 567 586 623 634 740 758 769 806 870 880 907 921 930 932 955 980 991 1007 1019 1023 1038 1080 1102 1107 1127 1166 1184 1189 1216 1298 1304 1374 1382 1385 1412 1415 1452 1482 2930 2932 2950 2955 2998 3008 3020 3022 3024 3039 3048 3083 3088 3114 3136", "to_the_nearest_spectators_Å": ["H3–O(l) 2.28", "H19–O(l) 2.31", "H22–O(l) 2.34"], "structure_Å": "Ir1 0.00 0.00 1.80; C2 1.38 3.99 1.83; H3 2.30 4.57 1.91; H4 0.60 4.40 2.50; C5 1.55 2.53 1.95; H6 2.59 2.20 2.07; C7 0.57 1.82 2.80; H8 -0.33 2.42 2.96; H9 0.98 1.52 3.78; C10 -1.21 -0.03 3.68; H11 -1.68 0.91 3.98; H12 -0.60 -0.52 4.44; C13 -1.82 -0.80 2.66; H14 -2.70 -0.43 2.12; C15 -1.13 -1.94 2.20; H16 -1.55 -2.49 1.35; H17 -0.52 -2.53 2.89; C18 2.60 -3.06 1.88; H19 3.61 -3.42 2.11; H20 1.85 -3.57 2.52; C21 2.47 -1.59 1.88; H22 3.43 -1.08 1.76; C23 1.60 -0.91 2.87; H24 2.12 -0.09 3.38; H25 1.17 -1.60 3.61; Ir(s) -0.79 -0.19 -0.82; Ir(s) 1.61 -1.12 -0.05; Ir(s) 1.08 1.62 0.01; Ir(s) 0.55 4.25 -0.07; Ir(s) 2.15 -3.69 -0.07; O(l) 3.71 6.34 2.19; O(l) 5.72 -4.37 2.13; O(l) 4.57 0.94 2.11"}, "run_times": ["a search for a fragment's layers with the learned potential PET-MAD (196 atoms): 5,091 s on 16 vCPUs (AMD EPYC).", "anneals by molecular dynamics, and relaxations with a learned potential, and not DFT (148 atoms): 40 s on one shared H100.", "relaxations with a learned potential, and not DFT, 2 runs (148 to 173 atoms): 1 to 2 s each on one shared H100.", "rev-vdW-DF2 relaxation of a slab in our DFT code, 9 runs (148 to 173 atoms): 504 to 3,667 s each on 16 vCPUs (AMD EPYC, Intel Xeon).", "rev-vdW-DF2 single point on a slab in our DFT code, with a search for lower electronic states, 6 runs (148 to 173 atoms): 193 to 1,712 s each on 16 vCPUs (AMD EPYC, Intel Xeon).", "a search for a fragment's poses with the learned potential PET-MAD (145 atoms): 1,991 s on 16 vCPUs (Intel Xeon).", "a search for a fragment's poses among spectators with the learned potential PET-MAD (173 atoms): 2,764 s on 16 vCPUs (Intel Xeon).", "a search for spectators' places around a held fragment with the learned potential PET-MAD (173 atoms): 269 s on 16 vCPUs (AMD EPYC).", "r²SCAN+rVV10 single point on a slab in our DFT code, with a search for lower electronic states, 3 runs (148 to 173 atoms): 522 to 937 s each on 16 vCPUs (Intel Xeon).", "optB88-vdW single point on a slab in our DFT code, with a search for lower electronic states, 3 runs (148 to 173 atoms): 188 to 417 s each on 16 vCPUs (Intel Xeon).", "RPBE single point on a slab in our DFT code, with a search for lower electronic states, 3 runs (148 to 173 atoms): 79 to 281 s each on 16 vCPUs (AMD EPYC, Intel Xeon).", "rev-vdW-DF2 force constants of an adsorbate by finite differences in our DFT code, 5 runs (173 atoms): 1,526 to 2,640 s each on 16 vCPUs (AMD EPYC, Intel Xeon).", "rev-vdW-DF2 relaxation with a molecule's height held in our DFT code, with the learned potential PET-MAD choosing the steps, 2 runs (173 atoms): 1,756 to 2,920 s each on 16 vCPUs (Intel Xeon)."]}